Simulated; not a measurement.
{"formula": "Li2FeIn(P2O7)2", "space_group": "P1", "property": "Bader charges", "method": {"name": "r²SCAN+U (U = 2.5 eV on Fe), with Bader's analysis of the density", "program": "our DFT code", "known_error": "In our tests on over 100 crystals, our DFT code's and VASP's mean charges of an element differed by 0.01 e in the median, and by about 0.3 e at most, in perchlorates, where our DFT code's match a calculation with all the electrons."}, "notes": ["Sites are numbered by element in the order of the structure's list, and are given only where an element's atoms differ by 0.05 e or more.", "A Bader charge is not an oxidation state: in a salt it's usually smaller, and in an alloy it also counts how the atoms share the space.", "Our own script averages the atoms' charges, and gives any maximum of the density on a bond between two like atoms of a non-metal or metalloid to those atoms.", "The remaining notes are on the crystal's structure and ground state.", "In our tests on oxides, the gap in r²SCAN with a U missed measured ones by 0.5 eV on average, and was about as often too wide as too narrow.", "r²SCAN+U can choose the wrong magnetic order, or give one to a crystal that really has none."], "structure": {"cell": {"a": 4.874, "b": 7.03, "c": 8.287, "alpha": 90.28, "beta": 90.19, "gamma": 109.5}, "sites": [["Li", "1a", 0, 0, 0], ["Li", "1a", 0.3671, 0.336, 0.5079], ["Fe", "1a", 0.9698, 0.9428, 0.6437], ["In", "1a", 0.4057, 0.4104, 0.1442], ["P", "1a", 0.3891, 0.7561, 0.4381], ["P", "1a", 0.5877, 0.1963, 0.8224], ["P", "1a", 0.7828, 0.1421, 0.3272], ["P", "1a", 0.9809, 0.5967, 0.9214], ["O", "1a", 0.0476, 0.7952, 0.8321], ["O", "1a", 0.1188, 0.8077, 0.4735], ["O", "1a", 0.249, 0.5402, 0.9515], ["O", "1a", 0.3177, 0.5505, 0.3569], ["O", "1a", 0.3803, 0.1525, 0.6789], ["O", "1a", 0.428, 0.1731, 0.9827], ["O", "1a", 0.5762, 0.9119, 0.305], ["O", "1a", 0.5774, 0.7685, 0.5866], ["O", "1a", 0.5896, 0.2726, 0.3314], ["O", "1a", 0.7709, 0.4318, 0.8004], ["O", "1a", 0.801, 0.0808, 0.8207], ["O", "1a", 0.8197, 0.6061, 0.0767], ["O", "1a", 0.9489, 0.1577, 0.4855], ["O", "1a", 0.9804, 0.1786, 0.1806]], "relaxed_in": "r²SCAN+U (U = 2.5 eV on Fe)", "starting_structure": "a calculated one from the Materials Project"}, "values": {"mean_charges_e": {"Li": 0.92, "Fe": 2.08, "In": 2.13, "P": 3.89, "O": -1.54}, "charges_of_unlike_sites_e": {"O1": -1.54, "O2": -1.5, "O3": -1.51, "O4": -1.54, "O5": -1.55, "O6": -1.54, "O7": -1.61, "O8": -1.5, "O9": -1.54, "O10": -1.61, "O11": -1.55, "O12": -1.52, "O13": -1.54, "O14": -1.55}, "mean_basin_volumes_Å3": {"Li": 3.5, "Fe": 7.5, "In": 11.4, "P": 2.8, "O": 16.2}}, "ground_state": {"method": "r²SCAN+U", "program": "our DFT code", "energy_above_hull_meV_per_atom": 0, "magnetic_order": "antiferromagnetic"}, "run_times": {"this_property": ["Our DFT code, r²SCAN+U single point with Bader charges (44 atoms, 80 k-points, spin-polarised): 3.7 min on 16 vCPUs (Intel Xeon)."]}}